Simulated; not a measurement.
{"formula": "WTeSe", "space_group": "P-6m2", "property": "electronic permittivity and Born charges", "method": {"name": "HSE06 perturbation theory, with the ions held, on the structure from r²SCAN+rVV10", "program": "dft", "known_error": "In our tests of HSE06 on 19 crystals without moments, the electronic permittivity was typically 2% from the measured one, and at worst 35% too low."}, "notes": ["The indices and the reflectance, at normal incidence, hold well below the gap and above the vibrations, and the polarisability is by Clausius and Mossotti's relation. A single permittivity is a mean over directions, and the single index and the reflectance follow from the mean electronic permittivity. The principal indices are listed lowest first, and the birefringence is their spread.", "Tensors have x along a and y in the plane of a and b, and a Born tensor is that of the atom at its site's listed position, with a row for each direction of the field. An element's sites are numbered in the structure's order.", "The structure's stability wasn't tested in HSE06.", "The remaining notes are on the crystal's structure and ground state.", "The ground state's two gaps alone don't show whether spin–orbit coupling has inverted the bands.", "Without spin–orbit coupling, a narrow gap in r²SCAN+rVV10 of a compound of Sb, Te, Hg or Tl can be too wide as well as too narrow.", "With spin–orbit coupling a gap in r²SCAN+rVV10 is usually too narrow, unless the bands are inverted, so it needn't be nearer the real one than the gap without."], "caution": "Some of these results are doubtful; see the notes after them.", "values": {"electronic_permittivity": 12.9, "refractive_index": 3.59, "principal_refractive_indices": [2.645, 3.986, 3.986], "birefringence": 1.34, "reflectance_below_the_gap": 0.319, "electronic_polarisability_Å3_per_formula_unit": 13.2, "electronic_permittivity_tensor": [[15.9, 0, 0], [0, 15.9, 0], [0, 0, 7.0]], "born_charges_e": [{"site": "W1", "mean": -1.05, "tensor": [[-1.16, 0, 0], [0, -1.16, 0], [0, 0, -0.83]]}, {"site": "W2", "mean": -2.11, "tensor": [[-2.72, 0, 0], [0, -2.72, 0], [0, 0, -0.9]]}, {"site": "Te", "mean": 1.05, "tensor": [[1.36, 0, 0], [0, 1.36, 0], [0, 0, 0.43]]}, {"site": "Se", "mean": 0.53, "tensor": [[0.58, 0, 0], [0, 0.58, 0], [0, 0, 0.43]]}]}, "structure": {"cell": {"a": 3.412, "c": 13.705}, "sites": [["W", "1a", 0, 0, 0], ["W", "1d", "1/3", "2/3", 0.5], ["Te", "2g", 0, 0, 0.365], ["Se", "2h", "1/3", "2/3", 0.1188]], "relaxed_in": "r²SCAN+rVV10", "starting_structure": "a calculated one from the Alexandria database"}, "ground_state": {"method": "r²SCAN+rVV10", "program": "dft", "energy_above_hull_meV_per_atom": 49, "magnetic_order": "none"}, "notes_on_the_results": {"notes": ["Those differ slightly, which adds to the error of any difference between the runs, and can by itself fail a check.", "The field's k-mesh was a little too coarse. So HSE06's response is corrected by two thirds of the change that r²SCAN shows from that mesh to a converged one, since HSE06's electronic permittivity changed by about that share in our tests. Uncorrected, the mean electronic permittivity is 12.70.", "Where the gap without exact exchange is narrow or closed, as it is here, HSE06's electronic permittivity can be far off.", "Spin–orbit coupling may invert the bands, and these values, which leave it out, could then be far off.", "The remaining notes are on the crystal's structure and ground state.", "Another structure of this formula, one from Alexandria in space group C2/m, lies 34 meV per atom below the crystal."]}, "run_times": {"this_property": ["HSE06 single point (6 atoms, 98 k-points): 17 s on 16 vCPUs (Intel Xeon).", "HSE06 DFPT permittivity and Born charges with their ground state (6 atoms, 98 k-points): 13 min on 16 vCPUs (Intel Xeon).", "r²SCAN DFPT permittivity and Born charges with their ground state (6 atoms, 98 k-points): 97 s on 4 vCPUs (Intel Xeon).", "r²SCAN DFPT permittivity and Born charges with their ground state (6 atoms, 363 k-points, 900-point k-mesh for the density and further k-points of its own for the field's response): 54 s on 16 vCPUs (Intel Xeon).", "Together these used 4.0 vCPU-hours."]}}